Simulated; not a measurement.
{"formula": "Cu2Te3", "space_group": "C2/m", "property": "optical response and colour of a metal", "method": {"name": "r²SCAN+rVV10", "program": "dft", "known_error": "In our tests on 21 metals, its reflectance near 633 nm missed the measured one by 4 percentage points in the median, but by 19 to 28 in copper, TiN and AuAl₂, and in an earlier test by 38 in VN."}, "notes": ["The spectrum is that of independent particles, without local fields or spin–orbit coupling. The free electrons' damping isn't calculated, but taken as 0.1 eV. The transitions between bands are smeared by 0.1 eV, and their lifetimes, which would smooth peaks and dips, are left out.", "A reflectance is a flat surface's at normal incidence, and the colour is that of its mirror reflection in daylight. They and ε are means over polarisations. The film is free-standing and has that mean ε, and the sunlight is AM1.5G. The sphere is far smaller than the wavelength, and a value for a range is a mean over photon energy.", "r²SCAN+rVV10 puts the filled d bands of Cu too high, so any transitions from them begin too low, in a true metal by some tenths of an eV. Local fields would change ε most for light polarised perpendicular to its layers.", "The lowest plasmon is taken as the first energy at which ε₁ rises through zero with an ε₂ under 2, or under 5 if that zero is sharp. The strongest peak of energy loss can lie far higher. Over 8 eV ε₁ often grazes zero, so the plasmon can be many eV wide, and another zero could have counted. Its energy hasn't been tested against measurement."], "values": {"unscreened_plasma_energy_of_free_electrons_eV": 4.06, "least_unscreened_plasma_energy_over_polarisations_eV": 3.23, "polarisation_of_plasmon_and_onset": "in the direction in which the crystal conducts best", "lowest_plasmon_eV": 16.8, "interband_onset_eV": null, "reflectance_percent": {"450 nm": 55, "550 nm": 62, "633 nm": 65, "650 nm": 66}, "permittivity_at_633_nm": {"ε1": -13, "ε2": 15}, "interband_ε2": {"0.5 eV": 97, "0.75 eV": 84, "1 eV": 53, "1.25 eV": 35, "1.5 eV": 25, "2 eV": 14, "3 eV": 5.9, "5 eV": 7.6}, "plasmonic_quality_−ε1/ε2_at_633_nm": 0.86, "colour_CIELAB": {"L*": 83, "a*": 0, "b*": 7, "C*": 7}, "sunlight_absorbed_by_an_opaque_piece_percent": 36, "daylight_through_a_10_nm_film_percent": 32, "width_of_hyperbolic_range_eV": 0.02, "absorption_of_a_small_sphere_in_water_um2_per_um3": {"400 to 700 nm": 20, "700 to 1350 nm": 4.3}, "mean_interband_ε2_from_800_to_2500_nm": 57}, "structure": {"cell": {"a": 7.321, "b": 3.924, "c": 16.099, "beta": 97.47}, "sites": [["Cu", "4i", 0.0519, 0, 0.1628], ["Cu", "4i", 0.1384, 0, 0.4696], ["Te", "4i", 0.2279, 0, 0.758], ["Te", "4i", 0.3113, 0, 0.0692], ["Te", "4i", 0.4181, 0, 0.396]], "relaxed_in": "r²SCAN+rVV10", "starting_structure": "a calculated one from the Alexandria database"}, "ground_state": {"method": "r²SCAN+rVV10", "program": "dft", "energy_above_hull_meV_per_atom": 54, "magnetic_order": "none"}, "notes_on_the_results": {"notes": ["The DFT code found the electrons' ground state again for the spectrum, with its own PAW datasets, at the structure that an earlier build had relaxed. The spectrum's ε₁ includes, at each photon energy, the part from the empty bands above those that are summed, and from the atoms' cores where their datasets allow that.", "The free electrons' plasma energy is 4.06 eV (4.5 at 33° from c, 4.3 along b and 3.2 at 25° from a). The plasmon is given for light polarised in the direction in which the crystal conducts best. With the transitions between bands, the lowest plasmon lies at 16.80 eV, where that polarisation's ε₁ rises through zero and ε₂, with the free electrons' part, is 0.50.", "Up to 8 eV, the mean ε₂ of the transitions between bands has a local peak of 8.7 at 3.7 eV. For light polarised in the direction in which the crystal conducts best, the ε₂ of the transitions between bands is already over 1 at 0.3 eV, the lowest energy that is looked at, so no onset is given. A clear window, in which it stays under 1 just above the plasmon, is looked for only where the plasmon lies under 5 eV.", "At 633 nm, by axis, ε is −23 + 19i at 28° from c, −17 + 14i along b and 2.2 + 11i at 21° from a. Depending on the polarisation, the reflectance runs from 40 to 78%, a contrast of 38 points.", "The absorption of a small sphere of it in water has no strong, clear peak between 0.5 and 5 eV, but rises to 70 μm² per μm³ by 5 eV. The sphere's plasmon needs ε₁ near −3.5 and a small ε₂.", "From 0.86 eV to 5.81 eV, ε₁ is negative for one polarisation and positive for another. But to count as hyperbolic it has to be larger in size than ε₂ in both, and no such range is 0.05 eV wide. Within that stretch it comes nearest at 3.03 eV, where ε is −6.6 + 6.5i at 23° from c and 6.0 + 5.8i at 16° from a."]}, "run_times": {"this_property": ["r²SCAN+rVV10 single point with independent-particle optics (10 atoms, 288 k-points, 67 empty bands, k·p interpolation between 144 of the k-points): 46 s on 16 vCPUs (Intel Xeon)."]}}